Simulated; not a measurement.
{"formula": "HfNiIrSn", "space_group": "F-43m", "property": "optical response and colour of a metal", "method": {"name": "r²SCAN", "program": "dft", "known_error": "In our tests on 21 metals, its reflectance near 633 nm missed the measured one by 4 percentage points in the median, but by 19 to 28 in copper, TiN and AuAl₂, and in an earlier test by 38 in VN."}, "notes": ["The spectrum is that of independent particles, without local fields or spin–orbit coupling. The free electrons' damping isn't calculated, but taken as 0.1 eV. The transitions between bands are smeared by 0.1 eV, and their lifetimes, which would smooth peaks and dips, are left out.", "A reflectance is a flat surface's at normal incidence, and the colour is that of its mirror reflection in daylight. They and ε are means over polarisations. The film is free-standing and has that mean ε, and the sunlight is AM1.5G. The sphere is far smaller than the wavelength, and a value for a range is a mean over photon energy. The dip is the lowest clear local minimum from 390 to 750 nm, and its place is only rough.", "The lowest plasmon is taken as the first energy at which ε₁ rises through zero with an ε₂ under 2, or under 5 if that zero is sharp. The strongest peak of energy loss can lie far higher. Over 8 eV ε₁ often grazes zero, so the plasmon can be many eV wide, and another zero could have counted. Its energy hasn't been tested against measurement."], "values": {"unscreened_plasma_energy_of_free_electrons_eV": 4.08, "lowest_plasmon_eV": 19.08, "interband_onset_eV": null, "reflectance_percent": {"450 nm": 46, "550 nm": 41, "633 nm": 44, "650 nm": 43}, "permittivity_at_633_nm": {"ε1": 11, "ε2": 15}, "dip_in_reflectance": {"wavelength_nm": 740, "reflectance_percent": 36}, "interband_ε2": {"0.5 eV": 39, "0.75 eV": 12, "1 eV": 8.7, "1.25 eV": 27, "1.5 eV": 13, "2 eV": 16, "3 eV": 12, "5 eV": 16}, "colour_CIELAB": {"L*": 71, "a*": 3, "b*": -2, "C*": 4}, "sunlight_absorbed_by_an_opaque_piece_percent": 52, "daylight_through_a_10_nm_film_percent": 30, "absorption_of_a_small_sphere_in_water_um2_per_um3": {"400 to 700 nm": 11, "700 to 1350 nm": 7.1}, "mean_interband_ε2_from_800_to_2500_nm": 18}, "structure": {"cell": {"a": 6.389}, "sites": [["Hf", "4a", 0, 0, 0], ["Ni", "4c", 0.25, 0.25, 0.25], ["Ir", "4d", 0.75, 0.75, 0.75], ["Sn", "4b", 0.5, 0.5, 0.5]], "relaxed_in": "r²SCAN", "starting_structure": "a calculated one from the Alexandria database"}, "ground_state": {"method": "r²SCAN", "program": "dft", "energy_above_hull_meV_per_atom": 125, "magnetic_order": "none"}, "notes_on_the_results": {"notes": ["The mean ε₁ first rises through zero at 0.93 eV, but with an ε₂ of 8.7 that is too damped to count as a plasmon. The lowest zero that is sharp, or has little loss, is the plasmon at 19.08 eV.", "Up to 8 eV, the mean ε₂ of the transitions between bands has local peaks of 28 at 1.2 eV, 18 at 2.6 eV and 17 at 5.1 eV. It is already over 1 at 0.3 eV, the lowest energy that is looked at, so no onset is given. A clear window, in which it stays under 1 just above the plasmon, is looked for only where the plasmon lies under 5 eV.", "Between 0.5 and 5 eV, a small sphere of it in water absorbs with its most prominent peak at 0.90 eV, where its cross-section for each volume is 11 μm² per μm³ and ε is −3.7 + 8.5i. By 5 eV that cross-section has risen further, to 30. The sphere's plasmon needs ε₁ near −3.5 and a small ε₂."]}, "run_times": {"this_property": ["r²SCAN single point with independent-particle optics (4 atoms, 1,024 k-points, 74 bands, k·p interpolation between the k-points): 52 s on 4 vCPUs (Intel Xeon)."]}}